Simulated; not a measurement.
{"formula": "SrMgB2O5", "space_group": "P2_1/c", "property": "point defect", "of": {"defect": "interstitial O"}, "method": {"name": "HSE06 supercell at one k-point, with the atoms held where r²SCAN left them after a search in PBEsol, and corrected for its size", "program": "VASP 6.6.1, with our DFT code for the band gap and the permittivities, and pydefect 0.10.1 for the correction"}, "notes": ["Charges from 0 to −2 were calculated, in a supercell of 144 atoms whose images lie 12.4 Å apart. There, at one mean-value k-point, away from Γ, VASP relaxed nine defect structures with PBEsol, and then, with r²SCAN, the best at each charge that the defect held. A relaxation stops, often at its first step in the second functional, once it is predicted to gain under 4 meV more in the first or 8 meV in the second, and that gain is counted. One that runs out of steps may have up to 50 meV left. The size correction (after Kumagai and Oba) uses a static permittivity of 6.9 to 9.0 by axis.", "Only its likeliest places were calculated, so a lower one may have been missed. Only the nearest neighbours are listed, so longer bonds may be left out.", "The remaining notes are on the crystal's structure and ground state.", "The gap in r²SCAN is typically 20 to 30% too narrow, by our tests."], "caution": "Some of these results are doubtful; see the notes after them.", "structure": {"cell": {"a": 6.466, "b": 5.333, "c": 12.036, "beta": 102.59}, "sites": [["Sr", "4e", 0.1852, 0.1097, 0.1905], ["Mg", "4e", 0.347, 0.5857, 0.3945], ["B", "4e", 0.183, 0.0904, 0.4325], ["B", "4e", 0.3558, 0.6334, 0.1172], ["O", "4e", 0.1281, 0.1817, 0.8845], ["O", "4e", 0.1514, 0.6226, 0.8699], ["O", "4e", 0.2849, 0.082, 0.5493], ["O", "4e", 0.3774, 0.6036, 0.2303], ["O", "4e", 0.3978, 0.6493, 0.5666]], "relaxed_in": "r²SCAN", "starting_structure": "a calculated one from the Materials Project"}, "values": {"host_band_gap_eV": 6.62, "stable_charges": [0, -2], "further_charges_may_be_stable": true, "transition_levels": [{"charges": "0/-2", "above_valence_band_eV": 2.56, "below_conduction_band_eV": 4.07}]}, "ground_state": {"method": "r²SCAN", "program": "our DFT code", "energy_above_hull_meV_per_atom": 0, "magnetic_order": "none"}, "notes_on_the_results": {"notes": ["VASP then ran HSE06 on three of the defect's structures and on the perfect cell, with the atoms held. Those are the states that were stable in r²SCAN or might become so, and the hybrid hasn't tested any other charge. The valence-band top is the perfect cell's highest level, moved by r²SCAN's step from its k-point to the true top, and the gap of 6.6 eV is HSE06's by our DFT code.", "As the Fermi level rises through the gap, the defect's charge goes from 0 to −2. (0/−2) lies 2.56 eV above the valence-band top and 4.07 eV below the conduction-band bottom. It takes more than one electron at once, but there the charge −1 lies 0.02 eV higher, so near that a negative U isn't shown. No positive state was found to be stable in the gap.", "Counting from the valence-band top, the study from r²SCAN's energies, in the same gap, has (0/−1) at 2.42 eV; (−1/−2) at 2.70 eV.", "At a charge of −2, it has 2 B at 1.47 to 1.52 Å and 1 Mg at 2.07 Å. At a charge of 0, it has 1 B at 1.52 Å and 1 O at 1.52 Å.", "At a charge of 0, HSE06 leaves a force of 1.0 eV/Å, net of any in the perfect cell, on an atom, so that state might gain up to some tenths of an eV by relaxing.", "No run was made at a positive charge, since the search stops where PBEsol shows no level of the defect's own for more holes, so such a state isn't ruled out.", "HSE06 often makes so wide a gap too narrow, by a few tenths of an eV or, in the widest, by over 2 eV, so levels may lie further from one edge or both than is given, and one just inside the true gap may be missed."], "on_the_method": {"known_error": "This sort of defect wasn't checked systematically, but donors' levels deeper than 0.1 eV were 0.3 eV from measured ones on average, and anion vacancies' 0.5 eV."}}, "run_times": {"this_property": ["Our DFT code, r²SCAN single point (36 atoms, 24 k-points): 11 s on 4 vCPUs (AMD EPYC).", "Our DFT code, HSE06 single point with band energies (36 atoms, 12 k-points, bands at 2 k-points): 89 s on 16 vCPUs (AMD EPYC).", "Our DFT code, r²SCAN single point with band energies (36 atoms, 60 k-points, bands at 4 k-points): 10 s on 16 vCPUs (AMD EPYC).", "Our DFT code, r²SCAN DFPT Γ-point phonons, permittivity and Born charges with their ground state (36 atoms, 24 k-points, further k-points of its own for the field's response): 1.8 min on 16 vCPUs (AMD EPYC).", "pydefect, finite-size charge corrections, 9 runs: 2 to 3 s each on 4 vCPUs, summing to 19 s.", "Its runs, timed or not, include those on the perfect crystal, and the semilocal search for the defect's structures."]}}